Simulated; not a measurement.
{"molecule": "GaMe2F", "what": "The cross section and rate for the ionisation of fluorodimethylgallium by electrons, with its polarisability, in the gas", "formula": "C2H6FGa", "ligands": {"Me": "methyl"}, "about": "Each species is calculated as one molecule in vacuum, in its lowest form found. Molecules are chosen to fill series, and some have never been made.", "series": ["The ions of MMe2F, in the gas", "The ions of GaFX2, in the gas", "The ions of GaMe2X, in the gas", "The ions of GaMeₙF, in the gas", "The ions of GaMe₃₋ₙFₙ, in the gas"], "method": {"structure": "The lowest form found of the neutral, a singlet, from starts that the learned potential OrbMol-v2 proposed. It was relaxed in ωB97X-D3(BJ), in PySCF.", "cross_section": "The binary-encounter-Bethe (BEB) model of Kim and Rudd (Phys. Rev. A 50, 3954), a formula with no fitted constant, on the binding and kinetic energies of Hartree–Fock orbitals from PySCF 2.15.1. Those are in def2-TZVP. The level with the largest share (98%) of the orbital that ωB97X-D3(BJ)'s ion lacks is moved to ωB97M-V's vertical ionisation energy, as is any that lies above that, and the others keep Hartree–Fock's energies, which are often too deep. The rates depend strongly on those levels, so they're rougher than the peak. It's the total over all the ions that a collision gives, but leaves out excitation followed by autoionisation. Orbitals of like energies are listed together. Atoms beyond Ne have that basis uncontracted, and SBKJC core potentials, after Huo and Kim (Chem. Phys. Lett. 319, 576). Ionisation from those cores is left out.", "on_G₀W₀'s_levels": "The same sum, on ωB97X-D3(BJ)'s orbitals in that basis, with their binding energies from PySCF's G₀W₀ (density-fitted, by analytic continuation), and with no level moved. Each estimates a band of the photoelectron spectrum, without spin–orbit coupling, though beyond about 20 eV a real band often breaks up into satellites. Levels that DFT puts deeper than 40 eV only keep DFT's energies, and are marked so. A level's make-up is Löwdin's, in the free atoms' orbitals.", "dipole_and_polarisability": "ωB97M-V without its VV10 term, in PySCF, with all electrons in x2c-TZVPPall and diffuse functions. The polarisability is the electronic part alone, from the dipole in small static fields."}, "checks_against_measurements": ["On 13 measured peak cross sections of main-group molecules (etchants, CO2 and halides of Si, Ga, Ge and Sn), BEB on Hartree–Fock's levels is off by a mean of 1.54 Å² (20.6%), and it misses the limits that were set beforehand (20% in values, 50% in their differences, and 85% of those with the right sign). Its mean signed error is -9.8%, and its largest is 3.71 Å². Its differences between related molecules are 38% off, and 10 of the 11 that are clearly not zero have the right sign. On those 13, BEB on G₀W₀'s levels is off by 22.7%, and misses the limits too. On 7 more (alcohols, oxides of nitrogen and C2H2), which are too few to judge, the two are off by 12.5% and 20.6%, or 16.1% and 19.5% with a rough value for SiMe4.", "The rates, and the cross sections away from the peak, aren't checked.", "On 240 measured photoelectron bands up to 20 eV, of 50 small closed-shell molecules with no metal (matched in order), G₀W₀ is off by a mean of 0.24 eV (1.6%) and at most 1.0 eV, which passes the limit of 3% that was set beforehand. On 58 measured first bands of closed shells, many with heavy atoms, G₀W₀ is off by a mean of 0.15 eV (1.3%) and at most 0.5 eV, which passes the limit of 3% that was set beforehand. Radicals' aren't checked.", "On 16 measured polarisabilities (of hydrides, halides, three metallocenes and OsO4), ωB97M-V is off by a mean of 0.31 Å³ (3.6%), which passes the limit of 6% that was set beforehand, as do its trends. It had no case like this one, so this counts as unchecked."], "vertical_ionisation_energy_eV": {"ωB97M-V": 10.33, "PBE0-D3(BJ)": 10.11, "r²SCAN-D4": 9.92, "B2GP-PLYP-D3(BJ)": 10.31, "CCSD(T)": 10.44}, "Hartree–Fock_orbitals_[binding_eV,kinetic_eV,electrons]": [[11.0, 37.1, 2, "moved to the ionisation energy"], [13.3, 45.5, 2], [15.0, 35.6, 2], [15.1, 42.0, 2], [15.2, 26.6, 4], [15.6, 65.1, 2], [15.7, 71.9, 2], [17.1, 67.8, 2], [25.4, 38.1, 4], [31.9, 347.7, 10], [40.4, 107.0, 2], [123.1, 166.7, 6], [179.1, 88.6, 2], [305.2, 435.9, 4], [713.1, 1013.4, 2]], "BEB_cross_section_Å²": {"12 eV": 0.189, "15 eV": 0.615, "20 eV": 2.56, "30 eV": 5.54, "50 eV": 8.33, "70 eV": 9.17, "100 eV": 9.24, "200 eV": 7.8, "500 eV": 4.91, "1000 eV": 3.1}, "its_peak": {"eV": 86, "Å²": 9.3}, "BEB_rate_coefficient_for_Maxwellian_electrons_m³_per_s": {"kT = 2 eV": {"value": 1.2e-16, "with_the_methods'_highest_and_lowest_ionisation_energies": [1.1e-16, 1.5e-16]}, "kT = 3 eV": {"value": 1.2e-15, "with_the_methods'_highest_and_lowest_ionisation_energies": [1.1e-15, 1.3e-15]}, "kT = 5 eV": {"value": 9e-15, "with_the_methods'_highest_and_lowest_ionisation_energies": [8.8e-15, 9.5e-15]}, "kT = 10 eV": {"value": 5.4e-14, "with_the_methods'_highest_and_lowest_ionisation_energies": [5.4e-14, 5.6e-14]}}, "on_G₀W₀'s_levels": {"G₀W₀_levels_[binding_eV,kinetic_eV,electrons,make-up]": [[10.5, 44.3, 2, "70% C 2p"], [12.4, 63.0, 2, "42% F 2p, 38% C 2p"], [13.4, 78.5, 4, "88% F 2p"], [14.5, 28.0, 8, "57% C 2p, 35% H 1s"], [15.5, 55.7, 2, "48% F 2p, 22% C 2p"], [22.4, 45.8, 2, "49% C 2s, 37% H 1s"], [22.6, 55.9, 2, "47% C 2s, 36% H 1s"], [26.4, 343.9, 10, "97% Ga 3d"], [34.6, 107.4, 2, "88% F 2s"], [105.2, 165.6, 6, "100% Ga 3p", "DFT's"], [156.1, 87.9, 2, "99% Ga 3s", "DFT's"], [279.3, 435.5, 4, "99% C 1s", "DFT's"], [671.6, 1012.9, 2, "100% F 1s", "DFT's"]], "BEB_cross_section_Å²": {"12 eV": 0.145, "15 eV": 0.806, "20 eV": 3.08, "30 eV": 6.38, "50 eV": 9.37, "70 eV": 10.2, "100 eV": 10.3, "200 eV": 8.66, "500 eV": 5.47, "1000 eV": 3.46}, "its_peak": {"eV": 84, "Å²": 10.3}, "BEB_rate_coefficient_for_Maxwellian_electrons_m³_per_s": {"kT = 2 eV": 1.3e-16, "kT = 3 eV": 1.3e-15, "kT = 5 eV": 1e-14, "kT = 10 eV": 6.2e-14}, "agreement": "Its first level, at 10.51 eV, is 2% above ωB97M-V's vertical ionisation energy. Its peak is 11% above that on Hartree–Fock's levels, and its rate at kT = 3 eV is 16% above theirs."}, "in_ωB97M-V": {"dipole_moment_D": 2.91, "mean_polarisability_Å³": 7.94}, "atoms_in_ωB97X-D3(BJ)_Å": "Ga 0.000 0.000 0.000; C 0.557 -1.849 0.278; H 1.643 -1.922 0.178; H 0.269 -2.232 1.259; H 0.116 -2.484 -0.494; C -0.915 1.349 1.074; H -0.344 2.280 1.059; H -1.056 1.035 2.109; H -1.894 1.559 0.637; F 0.426 0.596 -1.622", "run_times": ["ωB97X-D3(BJ) relaxations of a neutral species, with its vibrations, and its single points in four functionals and with spin–orbit coupling, and its ions at that structure, its Hartree–Fock orbitals and its dipole in small fields, in PySCF (10 atoms): 319 s on 4 vCPUs (Intel Xeon).", "ωB97X-D3(BJ) single points of a neutral and its cation, with the neutral's Hartree–Fock orbitals and G0W0 levels, in PySCF (10 atoms): 74 s on 4 vCPUs (AMD EPYC)."]}